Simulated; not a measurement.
{"formula": "La4IrPSe2", "space_group": "P2/m", "property": "relaxed structure and formation energy", "method": {"name": "r²SCAN+rVV10", "program": "dft"}, "notes": ["A learned potential took the relaxation's first steps, and DFT finished it. No distortion of lower symmetry was looked for, except any that an order of spins or orbitals brings, so the crystal may be unstable against one.", "The values with spin–orbit coupling rest on a further run, with no atom moved. All the others leave it out.", "The hull is built from a list of measured and predicted phases of these elements, in the same method. Most of those were relaxed by a learned potential and then loosely by DFT, which in a few left the potential's cell as it was.", "In our tests the cohesive energies of 22 transition metals missed by 0.4 eV per atom on average, and a compound carries its elements' errors in proportion.", "The states at the Fermi level are averaged over about 0.1 eV.", "A label such as La1 counts that element's sites, in the structure's order.", "Our list of phases has no other structure of this formula, so none was compared."], "structure": {"cell": {"a": 7.383, "b": 4.238, "c": 7.502, "beta": 107.73}, "sites": [["La", "2m", 0.2436, 0, 0.776], ["La", "2n", 0.2436, 0.5, 0.2334], ["Ir", "1a", 0, 0, 0], ["P", "1e", 0.5, 0.5, 0], ["Se", "1f", 0, 0.5, 0.5], ["Se", "1g", 0.5, 0, 0.5]], "relaxed_in": "r²SCAN+rVV10", "before_relaxation": {"source": "a calculated one from the Alexandria database", "space_group": "P2/m", "cell": {"a": 7.427, "b": 4.244, "c": 7.535, "beta": 108.02}, "sites": [["La", "2m", 0.2481, 0, 0.7733], ["La", "2n", 0.2417, 0.5, 0.2308], ["Ir", "1a", 0, 0, 0], ["P", "1e", 0.5, 0.5, 0], ["Se", "1f", 0, 0.5, 0.5], ["Se", "1g", 0.5, 0, 0.5]]}}, "values": {"formation_energy_eV_per_atom": -1.779, "energy_above_hull_meV_per_atom": 48, "cohesive_energy_eV_per_atom": 5.96, "band_gap_eV": 0.0, "states_at_fermi_level_per_eV_per_atom": 0.77, "unenhanced_sommerfeld_coefficient_mJ_per_K2_per_mol_of_atoms": 1.81, "density_g_per_cm3": 6.96, "volume_Å3_per_atom": 27.95, "magnetic_order": "none", "formation_energy_with_spin_orbit_eV_per_atom": -1.771, "band_gap_with_spin_orbit_eV": 0.0, "states_at_fermi_level_with_spin_orbit_per_eV_per_atom": 0.69, "dimensions_of_bonding": 3, "is_polar": false, "nearest_neighbours_Å": {"La–Ir": 2.81, "La–P": 2.94, "La–Se": 3.07}, "neighbours": {"La1": "1 Ir at 2.81 Å, 2 P at 2.99 Å, 3 Se (2 at 3.12 and 1 at 3.20 Å) and 2 La at 4.03 Å", "La2": "1 P at 2.94 Å, 2 Ir at 2.98 Å, 3 Se (1 at 3.07 and 2 at 3.13 Å) and 2 La at 4.03 Å", "Ir": "6 La (2 at 2.81 and 4 at 2.98 Å) [octahedron]", "P": "6 La (2 at 2.94 and 4 at 2.99 Å)", "Se1": "6 La (2 at 3.07 and 4 at 3.12 Å)", "Se2": "6 La (4 at 3.13 and 2 at 3.20 Å)"}, "lowest_mixture_of_other_formulas": [{"formula": "La3PSe2", "space_group": "C2/m", "share_of_atoms": 0.75, "formation_energy_eV_per_atom": -2.187, "structure_is_by_analogy": true}, {"formula": "LaIr", "space_group": "P6_3/mmc", "share_of_atoms": 0.25, "formation_energy_eV_per_atom": -0.748, "structure_is_from": "Alexandria"}], "energy_above_that_mixture_meV_per_atom": 48}, "notes_on_the_results": {"notes": ["Through its 2 P and 3 Se, La1 shares edges with 8 La, and corners with 9 La (La–P/Se–La 84 to 180°). Through its 1 P and 3 Se, La2 shares edges with 5 La, and corners with 10 La (La–P/Se–La 84 to 180°). That count leaves out Ir.", "The formation energy is relative to double hcp La, fcc Ir, black P (measured enthalpies usually start from red P or else from white P, which lies higher) and trigonal Se.", "No lower state came from starting with parallel or opposed spins."], "on_the_method": {"known_error": "On compounds with a large volume per atom in our tests, it missed measured formation enthalpies by 0.06 eV per atom and volumes by 1.7% on average. Its competing phases and elements may have used any of our builds. Put on one zero, their energies agreed within 0.13 meV per atom in nine of ten, but about one magnetic run in fifty ended in another state."}}, "run_times": {"relaxation_and_ground_state": ["The learned potential PET-MAD, first guess at the structure, which DFT may not use (8 atoms): 11 s on 4 vCPUs (AMD EPYC).", "r²SCAN+rVV10 single point, 3 runs (8 atoms): from 12 s (168 k-points, light settings) to 21 s (48 k-points, spin-polarised) on 4 vCPUs (AMD EPYC), summing to 49 s.", "r²SCAN+rVV10 single point, 9 runs: from 10 s (8 atoms, 144 k-points, spin-polarised, light settings) to 23 s (16 atoms, 84 k-points, spin-polarised, light settings) on 16 vCPUs (AMD EPYC), summing to 2.0 min.", "r²SCAN+rVV10 relaxation (8 atoms, 168 k-points, 6 steps): 14 s on 16 vCPUs (AMD EPYC).", "r²SCAN+rVV10 single point with band energies (8 atoms, 224 k-points, bands at 311 k-points): 16 s on 16 vCPUs (AMD EPYC).", "r²SCAN+rVV10 single point with density of states (8 atoms, 80 k-points, 640-point k-mesh for the density of states): 7 s on 16 vCPUs (AMD EPYC).", "r²SCAN+rVV10+SOC single point with density of states (8 atoms, 80 k-points, 640-point k-mesh for the density of states): 36 s on 16 vCPUs (AMD EPYC).", "Together these used 56 vCPU-minutes."]}}